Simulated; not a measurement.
{"formula": "LaCuW2O8", "space_group": "P-1", "property": "surface energy and band edges", "of": {"face": "(0 1 0)", "termination": "O, with O at 1.03 Å beneath it as cut"}, "method": {"name": "r²SCAN on a slab, with HSE06 for the band edges that are marked so", "program": "dft", "known_error": "In our tests on ten faces, ionisation energies were on average 0.4 eV off in HSE06 and 0.8 in r²SCAN, and up to 1.1 and 1.7 too low (MgO), and seven faces' affinities 0.3 and 0.4 eV off on average, and up to 0.9 and 1.2; the surface energy is untested."}, "notes": ["The cut isn't flat, but goes round some atoms.", "The cut breaks 8.0 La–O (2.42 to 2.49 Å) and 4.0 Cu–O (2.12 Å) bonds per nm², for the two new faces together.", "The slab is bare and stoichiometric. A learned potential (PET-OMat) chose its cut and starting positions, from which r²SCAN relaxed it, with its middle held. A reconstruction may have been missed.", "The values leave out spin–orbit coupling.", "The remaining notes are on the crystal's structure and ground state.", "r²SCAN binds monovalent Cu in oxides too weakly against divalent Cu and the metal, by about 0.1 eV for each Cu atom in our test against measurement. So it makes Cu₂O unstable against CuO and Cu, though the real one is stable.", "r²SCAN puts Cu's and Ag's filled d levels too high, so such a compound's gap is typically 0.8 to 1.5 eV too narrow, and can close."], "values": {"surface_energy_J_per_m2": 0.6, "ionisation_energy_eV": 5.49, "electron_affinity_eV": 3.99, "ionisation_energy_hse06_eV": 6.35, "electron_affinity_hse06_eV": 3.65, "gap_at_face_eV": 1.5, "tensile_surface_stress_averaged_over_directions_N_per_m": 1.6, "outer_atoms_move_out_from_slab_middle_A": {"O": 0.16}}, "structure": {"cell": {"a": 7.235, "b": 7.453, "c": 7.653, "alpha": 115.33, "beta": 115.44, "gamma": 90.98}, "sites": [["La", "2i", 0.1797, 0.2823, 0.4537], ["Cu", "2i", 0.2252, 0.6914, -0.0341], ["W", "2i", 0.2703, 0.2999, 0.0312], ["W", "2i", 0.3565, 0.9002, 0.7074], ["O", "2i", 0.052, 0.3092, 0.0883], ["O", "2i", 0.1495, 0.9962, 0.8041], ["O", "2i", 0.1802, 0.6476, 0.5567], ["O", "2i", 0.1987, 0.371, 0.8189], ["O", "2i", 0.2942, 0.9856, 0.5136], ["O", "2i", 0.3883, 0.1683, 0.2531], ["O", "2i", 0.4611, 0.5292, 0.2636], ["O", "2i", 0.4814, 0.8261, 0.0116]], "relaxed_in": "r²SCAN", "starting_structure": "a measured one from the Crystallography Open Database", "slab": {"atoms": 72, "thickness_A": 19.6, "surface_cell": {"a": 7.24, "b": 7.65, "gamma": 64.6}}}, "ground_state": {"method": "r²SCAN", "program": "dft", "energy_above_hull_meV_per_atom": 13, "magnetic_order": "none"}, "run_times": {"this_property": ["The learned potential PET-OMat, first guess at the structure, which DFT may not use (24 atoms): 10 s on 4 vCPUs (AMD EPYC).", "The learned potential PET-OMat, screening and relaxations of candidate slabs, 3 runs (at most 128 atoms): from 3.4 min (1 face) to 17 min (15 faces) on 16 vCPUs (AMD EPYC), summing to 24 min.", "r²SCAN relaxation in a fixed cell (48 atoms, 9 k-points, cell with vacuum, 7 steps): 4 s on one H100 GPU.", "r²SCAN relaxation in a fixed cell, 4 runs (9 k-points, cell with vacuum): from 34 s (48 atoms, 7 steps) to 67 s (72 atoms, 8 steps) on 16 vCPUs (AMD EPYC), summing to 3.5 min.", "r²SCAN relaxation in a fixed cell (48 atoms, 9 k-points, cell with vacuum, 7 steps): 1.7 min on 4 vCPUs (AMD EPYC).", "r²SCAN single point, 4 runs: from 11 s (24 atoms, 36 k-points) to 35 s (48 atoms, 9 k-points, cell with vacuum) on 4 vCPUs, summing to 87 s.", "r²SCAN single point, 8 runs (cell with vacuum): from 9 s (48 atoms, 4 k-points) to 27 s (72 atoms, 9 k-points) on 16 vCPUs (AMD EPYC), summing to 2.4 min.", "r²SCAN single point with band energies, 3 runs (72 atoms, 9 k-points, bands at 20 k-points, cell with vacuum): 42 to 55 s each on 16 vCPUs (AMD EPYC), summing to 2.5 min.", "r²SCAN single point with band energies, 2 runs (24 atoms, bands at 1 k-point): 14 s (3×3×3 k-mesh) and 17 s (36 k-points) on 4 vCPUs (AMD EPYC).", "HSE06 single point with band energies (24 atoms, 36 k-points, bands at 3 k-points): 49 s on 16 vCPUs (AMD EPYC).", "HSE06 single point, 3 runs (48 atoms, 4 k-points, cell with vacuum): 49 to 63 s each on 16 vCPUs (AMD EPYC), summing to 2.8 min.", "Together these used 9.7 vCPU-hours and 4 s of an H100.", "These runs were for 3 cuts of its faces together."]}}